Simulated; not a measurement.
{"formula": "Rb6UMo4O18", "space_group": "C2/c", "property": "spin–orbit splittings at the band edges", "method": {"name": "r²SCAN with spin–orbit coupling", "program": "dft", "known_error": "In our tests on 11 semiconductors with no atom heavier than tellurium, r²SCAN's split-off energies were typically 5% under the measured ones (in Carrier and Wei, arXiv:cond-mat/0403409), while its gaps are usually too narrow, and its spin splittings have had only one test against measurement (Sakano et al., arXiv:1205.3005)."}, "notes": ["The bands, and so the gap, were made self-consistent with spin–orbit coupling, with no atom moved.", "The crystal has an inversion, which with time reversal keeps every level twofold, so no band's spins are split.", "Coordinates of k are in the reciprocal axes of the conventional cell.", "The remaining notes are on the crystal's structure and ground state.", "Where empty 5f levels set the gap, that in r²SCAN can be far narrower than a hybrid functional's, and we haven't tested it against measurement.", "With spin–orbit coupling a gap in r²SCAN is usually too narrow, so it needn't be nearer the real one than the gap without."], "caution": "The crystal's structure or ground state is in some doubt; see the notes after the results.", "structure": {"cell": {"a": 17.332, "b": 11.522, "c": 13.984, "beta": 127.67}, "sites": [["Rb", "4e", 0, 0.1822, 0.25], ["Rb", "4e", 0, 0.508, 0.25], ["Rb", "8f", 0.1407, 0.1753, 0.8361], ["Rb", "8f", 0.2126, 0.3613, 0.6671], ["U", "4a", 0, 0, 0], ["Mo", "8f", 0.064, 0.3139, 0.0452], ["Mo", "8f", 0.2381, 0.0596, 0.572], ["O", "8f", 0.0039, 0.0394, 0.877], ["O", "8f", 0.0104, 0.3057, 0.8909], ["O", "8f", 0.0168, 0.384, 0.4385], ["O", "8f", 0.0808, 0.1639, 0.101], ["O", "8f", 0.1432, 0.0955, 0.5889], ["O", "8f", 0.1671, 0.3399, 0.3499], ["O", "8f", 0.1769, 0.3839, 0.1241], ["O", "8f", 0.1869, 0.0636, 0.419], ["O", "8f", 0.2157, 0.4189, 0.8747]], "relaxed_in": "r²SCAN", "starting_structure": "a calculated one from the Materials Project"}, "values": {"r²SCAN_gap_without_the_coupling_eV": 2.75, "r²SCAN_gap_with_the_coupling_eV": 2.5, "valence_top_at": "zone-boundary point k = (1, 0, 0)", "conduction_bottom_at": "zone-boundary point k = (1, 0, 0)", "valence_spin_splitting_meV": 0, "valence_spin_splitting_coefficient_α_eV_Å": 0, "conduction_spin_splitting_meV": 0, "conduction_spin_splitting_coefficient_α_eV_Å": 0}, "ground_state": {"method": "r²SCAN", "program": "dft", "energy_above_hull_meV_per_atom": 0, "magnetic_order": "none"}, "notes_on_the_results": {"notes": ["Without the coupling, the valence edge at the zone-boundary point k = (1, 0, 0) has three levels within 154 meV. With it, the second pair of levels there lies 119 meV lower than the first, and the third 279 meV lower. The closest fit to one threefold level has a split-off energy of 193 meV. That doesn't count as a value, since without the coupling another level lies only 33 meV beyond them, and may be among those pairs.", "Without the coupling, the conduction edge isn't a threefold level that lies clear of the other bands, so it gets no split-off energy.", "The remaining notes are on the crystal's structure and ground state.", "The ground state's band edges weren't searched for again with spin–orbit coupling, so its gap with that may be too wide."]}, "run_times": {"this_property": ["r²SCAN+SOC single point with band energies (58 atoms, 12 k-points, with a search for the band edges over many further k-points): 4.4 min on 16 vCPUs (Intel Xeon)."]}}